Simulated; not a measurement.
{"step": "Rh(acac)3* → Rh(CH3C(O)CC(CH3)O)(acac)2* + H*", "abbreviations": {"acac": "acetylacetonate, C5H7O2"}, "face": "RhAl(110)", "about": "Part of a network of reactions for the thermal atomic layer deposition of RhAl on itself. The slab was cut from the crystal at rev-vdW-DF2's lattice (a = 2.990 Å), and is 6.4 Å thick, with its lowest 50% of atoms held and Al and Rh outermost. In rev-vdW-DF2 it had the lowest surface energy of 8 endings of 5 low-index faces that aren't polar, each in its smallest cell, at chemical potentials midway between those of the film's equilibria with its two neighbouring solids. In rev-vdW-DF2's tests of this slab with Cl, CO and an adatom, a finer k-mesh than the energies' moved an energy of adsorption by up to 0.04 eV (2.3%), a wider cell (where the site was the same) by 0.009 eV (0.5%), and more held layers by 0.06 eV (3.7%), where the percentages are of those energies' mean size.", "method": "Plane-wave PAW DFT in our DFT code. rev-vdW-DF2 made the structures and vibrations, from starts that learned potentials proposed, and r²SCAN+rVV10, optB88-vdW and RPBE are single points on those structures. optB88-vdW is close kin to rev-vdW-DF2, so their agreement shows little, and RPBE has no dispersion, so it binds large fragments too weakly. A star marks what is adsorbed. Each fragment is alone in its cell on a clean face, where a film that grows is crowded and rough. Energies are electronic, with no zero-point energy unless they say so. The slab is Al56Rh56, with its lowest 56 atoms held, in a cell of 1.77 nm² by 27.5 Å, with a dipole correction. Its k-mesh is 2×2 shifted for structures and 2×2 shifted for energies, which are extrapolated from a Gaussian smearing of 0.2 eV. Each energy had a search for lower electronic states. rev-vdW-DF2's also tested for a magnet, and the other methods have spin only where it found one. Wavenumbers are with the slab held still, so by the reduced mass the stretch of a bond to one of its atoms is too low, by up to about half where that atom is much the lighter. Reactants and products are each at their lowest found, and apart, from runs that aren't among those timed here. For a metal complex that any cycle doses, a whole silane, H2, O2, O3 and N2O, that is only among the forms in which it lands from the gas. Free molecules and solids were relaxed in rev-vdW-DF2 too, in cells and meshes of their own, and each method has one cutoff for them and the slab. Atoms count as bonded within 1.22 times the sum of their covalent radii plus 0.1 Å, and hollows of different stacking aren't told apart.", "search": "The learned potential PET-MAD began 18 scans and 40 guesses with the bonds half made, and refined the lowest, which it also tried at 24 other places. Another learned potential climbed from 32 copies of the lowest tops. A second search began from a low pose of Rh(acac)3* that DFT had relaxed, and DFT also tried pulling that apart. DFT tried 5 of the lowest paths, and a lower one may exist. Moves between sites and conformers are taken to be faster than the step. One calculator jumped between all these structures, which is the likely cause of any warning on its trajectory's energy.", "known_errors": ["Against 15 barriers of small molecules on Ru, Rh, Ir and NiAl, derived from measurements (three are those of functionals that match molecular beams, one of them RPBE), the mean absolute error was 0.41 eV (46% of the mean size) in rev-vdW-DF2, 0.50 (55%) in r²SCAN+rVV10, 0.35 (39%) in optB88-vdW and 0.16 (18%) in RPBE. On average rev-vdW-DF2 put the 7 from the gas 0.56 eV (77%) too low, the 5 splittings on the surface 0.29 eV (31%) too low and the 3 recombinations 0.28 eV (22%) too high. In rev-vdW-DF2, 29 differences between them of over 0.2 eV (0.87 on average) were 58% off, and 86% had the right sign. So rev-vdW-DF2 missed our pass mark (0.2 eV and 25%, with differences under 50% off and 85% right in sign). RPBE met it. Trends between faces are barely tested. No measured case had a halogen, a precursor or a large ligand, or was on Mo or a silicide.", "In all 26 whole reactions that were checked against tabulated enthalpies (of metal halides, carbonyls and RuO₄), all four methods put the way from the gaseous precursor to the film too far uphill, by a mean 1.6 to 1.9 eV a molecule (47% to 57% of the mean size). Their spread doesn't show this error, and how it's shared among the steps is unknown.", "A random 162 steps were searched again on PET-MAD alone, about three times as hard and from another seed. In rev-vdW-DF2 its top was over 0.1 eV lower (about 14% of a typical barrier) in 24, and that much higher in 11. Only 10 of the lower ones were converged saddles that lead to the products, and those were at most 0.5 eV lower.", "As a test of the program alone, VASP made r²SCAN+rVV10 single points on the same structures for 1099 steps of smaller fragments without spin. Its barriers differed from our DFT code's by a mean 0.004 eV (0.6% of their mean size), and by at most 0.03."], "outcome": "The top is a saddle that was converged on DFT's forces, with a negative curvature along its mode. DFT relaxations from its two sides gave the structures before and after it. Those could stop at 0.05 eV/Å, so either may be a shelf and no true minimum.", "top_above_the_reactants_eV": {"rev-vdW-DF2": 1.23, "r²SCAN+rVV10": 1.32, "optB88-vdW": 1.27, "RPBE": 1.26, "range": "0.09 eV, 7% of their mean size (0.09 eV without RPBE)"}, "top_above_the_free_molecule_eV": {"rev-vdW-DF2": -0.32, "r²SCAN+rVV10": -0.73, "optB88-vdW": -0.34, "RPBE": 3.23, "range": "3.96 eV, 343% of their mean size (0.41 eV without RPBE)", "signs": "differ, but only by RPBE's"}, "reaction_energy_eV": {"rev-vdW-DF2": -1.89, "r²SCAN+rVV10": -1.8, "optB88-vdW": -2.11, "RPBE": -1.27, "range": "0.84 eV, 48% of their mean size (0.31 eV without RPBE)", "signs": "agree"}, "rates": {"about": "By transition-state theory, at kT/h over the highest in free energy of the top and the two sides, with no tunnelling, diffusion or count of equivalent paths. Where two fragments meet, a constant is per site, and is to be multiplied by both coverages. The adsorbate's atoms vibrate harmonically on a rigid slab, with imaginary modes and those under 50 cm⁻¹ raised to that, which understates the entropy of what is loosely bound.", "°C": [200, 300, 400], "forward": {"rev-vdW-DF2_zero_point_change_to_the_top_eV": -0.17, "rev-vdW-DF2_prefactor_over_the_top_at_300_°C_per_s": "1.3e+13", "log10_rate_constant_per_s": {"rev-vdW-DF2": [1.8, 3.8, 5.3], "r²SCAN+rVV10": [0.8, 3.0, 4.6], "optB88-vdW": [1.3, 3.5, 5.0], "RPBE": [1.4, 3.5, 5.0], "range": [1.0, 0.8, 0.7], "range_without_RPBE": [1.0, 0.8, 0.7]}}, "backward": {"rev-vdW-DF2_zero_point_change_to_the_top_eV": 0.01, "rev-vdW-DF2_prefactor_over_the_top_at_300_°C_per_s": "5.9e+13", "log10_rate_constant_per_s": {"rev-vdW-DF2": [-19.7, -13.8, -9.7], "r²SCAN+rVV10": [-19.6, -13.7, -9.6], "optB88-vdW": [-22.4, -16.0, -11.5], "RPBE": [-13.4, -8.6, -5.3], "range": [9.0, 7.4, 6.2], "range_without_RPBE": [2.8, 2.3, 1.9]}}, "from_the_gas": {"about": "Of an ideal gas that is trapped at every collision, and then either leaves or takes this step, on 15 sites a nm².", "collisions_per_site_and_s_at_10_Pa": [4000.0, 3700.0, 3400.0], "log10_chance_per_collision": {"rev-vdW-DF2": [-4.1, -4.9, -5.5], "r²SCAN+rVV10": [-0.2, -1.4, -2.5], "optB88-vdW": [-3.9, -4.8, -5.4], "RPBE": [-41.9, -36.2, -32.1], "range": [41.7, 34.8, 29.6], "range_without_RPBE": [3.9, 3.5, 3.0]}}}, "in_rev-vdW-DF2": {"apart": {"Rh(acac)3*": "C to 1 Rh (×5); O to 1 Al (×2); O to 1 Rh", "Rh(CH3C(O)CC(CH3)O)(acac)2*": "Rh to 3 Al and 1 Rh; O to 1 Al (×4); O to 1 Al and 1 Rh; O to 2 Al; C to 1 Rh (×3)", "H*": "H to 1 Al and 2 Rh"}, "along_the_path": {"before": {"eV_against_the_top_on_the_structures_mesh": -0.12, "parting_C36–H37_Å": 1.21, "bonded": "C to 1 Rh (×4); O to 1 Al (×2); O to 1 Rh; C to 1 Al and 1 Rh; H to 1 Rh"}, "top": {"eV_against_the_top_on_the_structures_mesh": 0.0, "parting_C36–H37_Å": 1.51, "bonded": "C to 1 Rh (×4); O to 1 Al (×2); O to 1 Rh; C to 1 Al and 1 Rh; H to 1 Rh"}, "after": {"eV_against_the_top_on_the_structures_mesh": -0.28, "parting_C36–H37_Å": 2.25, "bonded": "C to 1 Rh (×4); O to 1 Al (×2); O to 1 Rh; C to 1 Al and 1 Rh; H to 1 Al and 1 Rh"}}, "at_the_top": {"bonds_to_the_slab_Å": {"C20–Rh(s)": [2.32], "O21–Al(s)": [1.86], "C22–Rh(s)": [2.26], "C24–Rh(s)": [2.39], "O29–Rh(s)": [2.24], "C34–Rh(s)": [2.17], "O35–Al(s)": [1.84], "C36–Al(s)": [2.17], "C36–Rh(s)": [2.29], "H37–Rh(s)": [1.61]}, "own_bonds_Å": {"C2–C6": 1.51, "Rh1–O7": 2.02, "C6–O7": 1.28, "C6–C8": 1.4, "C8–C10": 1.41, "C10–C11": 1.51, "Rh1–O15": 1.99, "C10–O15": 1.28, "C16–C20": 1.51, "Rh1–O21": 2.14, "C20–O21": 1.41, "C20–C22": 1.42, "C22–C24": 1.47, "C24–C25": 1.51, "Rh1–O29": 2.04, "C24–O29": 1.34, "C30–C34": 1.52, "Rh1–O35": 2.05, "C34–O35": 1.45, "C34–C36": 1.51, "C36–C38": 1.47, "C38–C39": 1.5, "Rh1–O43": 2.08, "C38–O43": 1.28}, "bader_charge_e": -1.9, "bader_charges_e": {"Rh1": 1.33, "C2": 0.02, "C6": 0.74, "O7": -1.06, "C8": -0.06, "C10": 0.74, "C11": 0.02, "O15": -1.02, "C16": 0.02, "C20": 0.4, "O21": -1.22, "C22": -0.09, "C24": 0.53, "C25": 0.0, "O29": -1.01, "C30": 0.04, "C34": 0.32, "O35": -1.18, "C36": -0.58, "C38": 0.76, "C39": 0.0, "O43": -1.05}, "work_function_eV": {"clean": 5.02, "with_it": 3.76}, "d_band_centre_of_the_bonded_atoms_when_clean_eV": -1.62, "largest_move_of_a_slab_atom_Å": 0.44, "wavenumbers_cm-1": "652i 13 19 41 47 71 76 85 92 97 107 116 150 160 165 167 176 189 204 212 219 224 230 237 250 251 262 263 271 274 278 300 318 345 355 373 378 404 419 430 453 455 487 501 528 542 547 587 597 614 630 633 646 652 681 698 768 768 797 825 832 867 927 928 939 943 984 986 996 1001 1003 1009 1012 1016 1017 1019 1049 1072 1136 1160 1190 1219 1246 1255 1265 1334 1342 1344 1345 1347 1348 1369 1400 1401 1404 1409 1411 1411 1418 1420 1420 1422 1423 1427 1453 1455 1509 1536 1910 2898 2903 2922 2923 2954 2956 2967 2971 2990 2996 3008 3009 3013 3013 3019 3027 3052 3053 3054 3111", "structure_Å": "Rh1 0.00 0.00 3.11; C2 2.63 -0.08 6.49; H3 2.65 -0.71 7.38; H4 3.56 -0.21 5.92; H5 2.59 0.98 6.79; C6 1.45 -0.39 5.60; O7 1.43 0.28 4.51; C8 0.51 -1.36 6.01; H9 0.70 -1.85 6.96; C10 -0.65 -1.74 5.32; C11 -1.55 -2.80 5.90; H12 -2.58 -2.40 5.99; H13 -1.21 -3.14 6.88; H14 -1.59 -3.65 5.21; O15 -1.07 -1.27 4.20; C16 3.36 2.04 2.86; H17 4.45 1.91 2.91; H18 2.94 2.01 3.88; H19 3.13 3.03 2.44; C20 2.71 0.94 2.07; O21 1.33 1.14 1.88; C22 3.20 -0.39 2.15; H23 4.17 -0.52 2.64; C24 2.35 -1.59 2.17; C25 2.93 -2.81 2.85; H26 3.99 -2.99 2.58; H27 2.35 -3.71 2.62; H28 2.88 -2.62 3.94; O29 1.02 -1.54 2.23; C30 -3.60 0.00 2.94; H31 -3.87 -1.06 2.85; H32 -4.52 0.60 2.91; H33 -3.11 0.15 3.92; C34 -2.67 0.42 1.82; O35 -1.49 -0.43 1.77; C36 -2.31 1.88 1.80; H37 -0.89 1.74 1.30; C38 -1.67 2.39 3.02; C39 -1.72 3.85 3.38; H40 -2.27 4.44 2.65; H41 -0.69 4.24 3.49; H42 -2.21 3.95 4.36; O43 -1.05 1.64 3.84; Rh(s) 3.61 0.28 0.04; Al(s) 1.13 1.25 0.03; Rh(s) 1.33 -1.61 0.01; Rh(s) -3.60 0.32 -0.14; Al(s) -1.20 -0.68 -0.02; Al(s) -3.64 2.92 0.44; Rh(s) -1.26 2.10 -0.23"}}, "notes": ["Rh(acac)3* is taken as it lands from the gas, with no full bond from its Rh to the slab. A form with one may be much lower, and may be the one in which it lands on another face.", "Whatever has over nine atoms other than H is in a wider cell than the rest. Each energy is taken against its own cell's clean slab.", "In RPBE the reactant lies above the free molecule at this structure, so that method's rates here mean little."], "doubts": ["Some of these results are doubtful; see the notes after them."], "notes_on_the_results": {"doubts": ["Rh(CH3C(O)CC(CH3)O)(acac)2* moves an atom of the slab by 1.02 Å, so it doesn't simply lie on the face as that was cut."]}, "run_times": ["a search for a fragment's poses with the learned potential PET-MAD (155 atoms): 4,140 s on 16 vCPUs (Intel Xeon).", "a search for a step's saddles with the learned potential PET-MAD, 2 runs (155 atoms): 1,932 to 2,134 s each on 16 vCPUs (Intel Xeon).", "rev-vdW-DF2 search for a saddle and its ends in our DFT code, with the learned potential PET-MAD choosing the steps, 3 runs (155 atoms): 1,879 to 7,479 s each on 16 vCPUs (AMD EPYC, Intel Xeon).", "rev-vdW-DF2 relaxation of a slab in our DFT code (112 atoms): 67 s on 16 vCPUs (AMD EPYC).", "rev-vdW-DF2 single point on a slab in our DFT code, with a search for lower electronic states, 3 runs (112 to 155 atoms): 45 to 1,003 s each on 16 vCPUs (AMD EPYC, Intel Xeon).", "r²SCAN+rVV10 single point on a slab in our DFT code, with a search for lower electronic states, 2 runs (112 to 155 atoms): 139 to 249 s each on 16 vCPUs (AMD EPYC).", "optB88-vdW single point on a slab in our DFT code, with a search for lower electronic states, 2 runs (112 to 155 atoms): 38 to 85 s each on 16 vCPUs (AMD EPYC).", "RPBE single point on a slab in our DFT code, with a search for lower electronic states, 2 runs (112 to 155 atoms): 48 s each on 16 vCPUs (AMD EPYC).", "searches for saddles and their ends with a learned potential, and not DFT (155 atoms): 13 s on one shared H100.", "rev-vdW-DF2 force constants of an adsorbate by finite differences in our DFT code, 8 runs (155 atoms): 1,061 to 4,803 s each on 16 vCPUs (AMD EPYC, Intel Xeon)."]}